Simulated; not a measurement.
{"material": "PdBi₂ on Si(110)", "family": "metallic compounds on silicon and germanium", "design": {"semiconductor": "Si", "face": "(110)", "contact": "PdBi2"}, "name": "PdBi₂ on Si(110)", "semiconductor": "Si", "semiconductor_face": "(110)", "contact": "PdBi2", "contact_structure": "relaxed from COD 9012855", "contact_space_group": "C2/m", "spin": "none, so any magnetic order is left out", "terminating_element": null, "segregated_element": null, "method": "Periodic cells of alternating semiconductor and contact, each with two interfaces and its own orientation of the contact, which takes the strain. The learned potential PET-MAD chose each cell's endings and arrangement. Our DFT code then relaxed all but the semiconductor's middle in r²SCAN (PAW, 480 eV). A barrier joins r²SCAN's Fermi level to the bulk's HSE06 band edges through the electrostatic potential in that middle, with spin–orbit coupling in the valence edge. It and the interface energy are means of the cell's two interfaces. The interface energy is against the bulk semiconductor and the strained contact, whose strain energy is the learned potential's, at the chemical potentials given, which are in the middle of any range that is left free, and against the pure element for any added atoms. That with no reservoir has each cell at the potentials that favour it least, of those that the two crystals allow. A relaxation has settled once its forces are under 0.12 eV/Å and the next step promises under 0.03 eV, or once they are under 0.35 eV/Å and two steps have gained under 0.03 eV.", "check_against_measurements": {"summary": "This method failed its comparison with measurements on such contacts. Against published barriers of 12 compound contacts on Si and Ge, half of them sputtered nitrides and most with one reading, it was 0.30 eV off (root mean square). The difference between two contacts was 0.36 eV off, which is worse than the 0.26 eV of predicting none, and had the right sign in only 7 of 18 pairs that differ by 0.2 eV or more. Three of the nitrides, including the worst miss, had an amorphous layer at the interface, which the calculation lacks, but it fails without them too. SiGe and interface energies are unchecked. So these values are this method's, and aren't known to be a real contact's.", "properties": {}}, "notes": ["every interface is clean and at 0 K; the search lets the outer 3 to 4 Å of each crystal mix, which for a reactive metal can take up most or all of the contact, as that may be only 11 Å thick", "the search is short and can miss the lowest arrangement, and the barriers have no image lowering or band bending", "the k-mesh is shifted to leave out the zone's centre, so states at a band's very edge aren't sampled; a negative barrier means that the Fermi level lies in the band, and its size is rough", "VASP supplied the band edges' small steps from the k-mesh to the true extrema, and the spin–orbit shift"], "electron_barrier_eV": 0.68, "hole_barrier_eV": 0.43, "hse06_band_gap_eV": 1.12, "interface_energy_J_per_m2": 0.6, "interface_energy_with_no_reservoir_J_per_m2": 0.79, "values_are": "means over the cells", "cells_without_a_result": 0, "barrier_standard_error_eV": 0.1, "barrier_standard_error_is": "from the 0.14 eV by which such a contact's cells usually scatter", "chemical_potentials_against_the_elements_eV": {"Si": 0.0, "Pd": -0.3, "Bi": -0.15}, "cells": [{"contact_face": "(11-1)", "contact_strains_percent": [-0.4, -7.0], "area_angstrom2": 41.8, "formula": "Bi12Pd11Si52", "electron_barrier_eV": 0.69, "hole_barrier_eV": 0.43, "interface_energy_J_per_m2": 0.34, "k_mesh": [4, 4, 1], "largest_force_eV_per_angstrom": 0.114, "relaxation_settled": true, "thickest_mixed_layer_angstrom": 1.3, "contact_atoms": 23, "contact_atoms_over_3.6_angstrom_from_the_semiconductors": 12, "structure_from_the_learned_potential": {"lattice_angstrom": [[3.846, 5.44, 0.0], [-3.846, 5.44, 0.0], [1.459, 2.191, 37.512]], "species": ["Bi", "Bi", "Bi", "Bi", "Pd", "Si", "Pd", "Pd", "Si", "Si", "Pd", "Si", "Si", "Si", "Si", "Si", "Si", "Si", "Si", "Si", "Si", "Si", "Si", "Si", "Si", "Si", "Si", "Si", "Si", "Si", "Si", "Si", "Si", "Si", "Si", "Si", "Si", "Si", "Si", "Si", "Si", "Si", "Si", "Si", "Si", "Si", "Si", "Si", "Si", "Si", "Si", "Si", "Si", "Si", "Si", "Si", "Si", "Si", "Si", "Si", "Pd", "Pd", "Pd", "Bi", "Bi", "Bi", "Bi", "Pd", "Pd", "Bi", "Bi", "Bi", "Bi", "Pd", "Pd"], "cartesian_positions_angstrom": [[-1.247, 6.239, -15.635], [0.512, 3.7, -15.508], [0.787, 8.614, -15.226], [2.74, 5.943, -13.946], [0.117, 6.994, -12.976], [-2.227, 6.246, -12.949], [0.214, 2.785, -12.802], [0.438, 9.691, -11.838], [-0.821, 4.676, -11.781], [1.938, 7.819, -11.624], [1.58, 5.019, -11.546], [-1.498, 8.183, -11.518], [-3.774, 5.4, -9.748], [-0.052, 5.433, -9.588], [1.977, 6.73, -9.565], [-1.894, 6.895, -9.578], [0.028, 9.54, -7.753], [-0.017, 4.057, -7.687], [1.917, 8.142, -7.671], [1.936, 2.766, -7.658], [-1.918, 6.81, -5.764], [1.927, 6.783, -5.759], [-3.832, 5.436, -5.792], [-0.008, 5.44, -5.771], [0.0, 9.519, -3.846], [0.0, 4.08, -3.846], [1.923, 2.72, -3.846], [-1.923, 2.72, -3.846], [-1.923, 6.8, -1.923], [1.923, 6.8, -1.923], [-3.846, 5.44, -1.923], [0.0, 5.44, -1.923], [0.0, 9.519, 0.0], [0.0, 4.08, 0.0], [-1.923, 8.159, 0.0], [-1.923, 2.72, 0.0], [-1.923, 6.8, 1.923], [1.923, 6.8, 1.923], [-3.846, 5.44, 1.923], [0.0, 5.44, 1.923], [0.0, 9.519, 3.846], [0.0, 4.08, 3.846], [-1.923, 8.159, 3.846], [-1.923, 2.72, 3.846], [-1.929, 6.794, 5.768], [1.922, 6.793, 5.753], [-3.852, 5.435, 5.764], [-0.003, 5.434, 5.8], [-1.921, 2.727, 7.652], [-0.011, 9.498, 7.676], [1.906, 2.713, 7.691], [-0.002, 4.079, 7.758], [1.93, 6.798, 9.544], [-1.952, 6.764, 9.584], [3.818, 5.398, 9.6], [-0.01, 5.464, 9.698], [-1.886, 2.658, 11.485], [-0.003, 9.408, 11.487], [-1.766, 7.837, 11.66], [-0.089, 5.022, 12.06], [0.08, 2.789, 12.835], [1.109, 6.753, 13.243], [-1.601, 6.325, 13.482], [3.448, 5.429, 13.755], [-1.77, 3.631, 14.824], [1.515, 3.076, 15.404], [0.267, 6.317, 15.952], [-2.516, 5.918, 16.444], [-0.491, 3.889, 17.316], [0.468, 8.986, 17.899], [-0.797, 1.251, 18.267], [-1.379, 6.191, 19.04], [1.275, 3.977, 19.602], [-1.485, 3.538, 20.023], [0.409, 1.579, 20.871]]}, "structure_relaxed_in_r2scan": {"lattice_angstrom": [[3.846, 5.44, 0.0], [-3.846, 5.44, 0.0], [1.757, 2.03, 37.694]], "species": ["Bi", "Bi", "Bi", "Bi", "Pd", "Si", "Pd", "Pd", "Si", "Si", "Pd", "Si", "Si", "Si", "Si", "Si", "Si", "Si", "Si", "Si", "Si", "Si", "Si", "Si", "Si", "Si", "Si", "Si", "Si", "Si", "Si", "Si", "Si", "Si", "Si", "Si", "Si", "Si", "Si", "Si", "Si", "Si", "Si", "Si", "Si", "Si", "Si", "Si", "Si", "Si", "Si", "Si", "Si", "Si", "Si", "Si", "Si", "Si", "Si", "Si", "Pd", "Pd", "Pd", "Bi", "Bi", "Bi", "Bi", "Pd", "Pd", "Bi", "Bi", "Bi", "Bi", "Pd", "Pd"], "cartesian_positions_angstrom": [[-1.17, 5.973, -15.591], [0.646, 3.38, -15.507], [0.705, 8.597, -15.405], [2.756, 5.896, -13.907], [0.089, 7.01, -13.042], [-2.259, 6.238, -12.871], [0.199, 2.777, -12.782], [0.392, 9.712, -11.789], [-0.88, 4.602, -11.692], [1.894, 7.835, -11.65], [1.514, 5.012, -11.542], [-1.499, 8.186, -11.485], [-3.76, 5.436, -9.689], [-0.049, 5.424, -9.546], [1.983, 6.722, -9.59], [-1.88, 6.89, -9.544], [0.031, 9.546, -7.733], [-0.018, 4.046, -7.659], [1.908, 8.133, -7.685], [1.945, 2.773, -7.634], [-1.915, 6.813, -5.755], [1.923, 6.784, -5.768], [-3.83, 5.443, -5.785], [-0.009, 5.437, -5.763], [0.0, 9.519, -3.846], [0.0, 4.08, -3.846], [1.923, 2.72, -3.846], [-1.923, 2.72, -3.846], [-1.923, 6.8, -1.923], [1.923, 6.8, -1.923], [-3.846, 5.44, -1.923], [0.0, 5.44, -1.923], [0.0, 9.519, 0.0], [0.0, 4.08, 0.0], [-1.923, 8.159, 0.0], [-1.923, 2.72, 0.0], [-1.923, 6.8, 1.923], [1.923, 6.8, 1.923], [-3.846, 5.44, 1.923], [0.0, 5.44, 1.923], [0.0, 9.519, 3.846], [0.0, 4.08, 3.846], [-1.923, 8.159, 3.846], [-1.923, 2.72, 3.846], [-1.931, 6.799, 5.768], [1.923, 6.803, 5.753], [-3.854, 5.438, 5.758], [-0.001, 5.439, 5.795], [-1.913, 2.739, 7.649], [-0.012, 9.503, 7.662], [1.904, 2.719, 7.685], [0.002, 4.098, 7.748], [1.943, 6.828, 9.544], [-1.959, 6.768, 9.577], [3.816, 5.405, 9.574], [0.003, 5.486, 9.687], [-1.874, 2.673, 11.493], [-0.004, 9.408, 11.451], [-1.761, 7.842, 11.646], [-0.143, 5.022, 12.042], [0.101, 2.799, 12.855], [1.077, 6.78, 13.25], [-1.615, 6.344, 13.513], [3.431, 5.421, 13.701], [-1.795, 3.604, 14.842], [1.497, 3.099, 15.42], [0.338, 6.234, 15.984], [-2.453, 5.92, 16.468], [-0.587, 3.79, 17.343], [0.472, 8.975, 17.899], [-0.778, 1.145, 18.334], [-1.348, 6.243, 19.053], [1.156, 3.957, 19.737], [-1.529, 3.484, 20.011], [0.52, 1.496, 21.014]]}}, {"contact_face": "(001)", "contact_strains_percent": [3.2, -2.4], "area_angstrom2": 83.7, "formula": "Bi35Pd21Si120", "electron_barrier_eV": 0.68, "hole_barrier_eV": 0.44, "interface_energy_J_per_m2": 0.85, "rough_electron_barriers_at_the_semiconductors_upper_and_lower_faces_from_the_field_in_its_middle_eV": [0.62, 0.74], "k_mesh": [4, 2, 1], "largest_force_eV_per_angstrom": 0.068, "relaxation_settled": true, "thickest_mixed_layer_angstrom": 0.0, "contact_atoms": 56, "contact_atoms_over_3.6_angstrom_from_the_semiconductors": 38, "structure_from_the_learned_potential": {"lattice_angstrom": [[3.846, 5.44, 0.0], [-11.539, 5.44, 0.0], [4.823, -3.893, 45.93]], "species": ["Bi", "Bi", "Bi", "Pd", "Pd", "Pd", "Pd", "Bi", "Bi", "Bi", "Pd", "Pd", "Bi", "Bi", "Bi", "Pd", "Pd", "Si", "Si", "Si", "Si", "Si", "Si", "Si", "Si", "Si", "Si", "Si", "Si", "Si", "Si", "Si", "Si", "Si", "Si", "Si", "Si", "Si", "Si", "Si", "Si", "Si", "Si", "Si", "Si", "Si", "Si", "Si", "Si", "Si", "Si", "Si", "Si", "Si", "Si", "Si", "Si", "Si", "Si", "Si", "Si", "Si", "Si", "Si", "Si", "Si", "Si", "Si", "Si", "Si", "Si", "Si", "Si", "Si", "Si", "Si", "Si", "Si", "Si", "Si", "Si", "Si", "Si", "Si", "Si", "Si", "Si", "Si", "Si", "Si", "Si", "Si", "Si", "Si", "Si", "Si", "Si", "Si", "Si", "Si", "Si", "Si", "Si", "Si", "Si", "Si", "Si", "Si", "Si", "Si", "Si", "Si", "Si", "Si", "Si", "Si", "Si", "Si", "Si", "Si", "Si", "Si", "Si", "Si", "Si", "Si", "Si", "Si", "Si", "Si", "Si", "Si", "Si", "Si", "Si", "Si", "Si", "Pd", "Bi", "Bi", "Pd", "Bi", "Pd", "Pd", "Bi", "Bi", "Pd", "Pd", "Pd", "Bi", "Bi", "Bi", "Bi", "Bi", "Bi", "Bi", "Bi", "Bi", "Bi", "Bi", "Bi", "Pd", "Pd", "Pd", "Pd", "Pd", "Pd", "Bi", "Bi", "Bi", "Bi", "Bi", "Bi", "Bi", "Bi", "Bi"], "cartesian_positions_angstrom": [[-0.853, 1.005, -19.34], [-5.99, 8.433, -19.078], [-3.286, 4.499, -18.613], [-9.668, 5.779, -18.775], [-0.537, 3.783, -18.711], [-3.369, 7.369, -18.566], [0.004, 1.474, -16.869], [1.124, 5.546, -16.86], [-8.831, 7.479, -16.545], [-5.263, 6.735, -16.405], [-7.592, 5.096, -16.095], [-3.849, 4.501, -15.832], [-5.986, 2.724, -15.919], [-6.914, 9.939, -15.753], [-1.704, 2.964, -15.409], [0.98, 3.482, -14.917], [-4.762, 8.683, -14.384], [-3.852, 5.294, -13.57], [-7.804, 5.584, -13.73], [-1.905, 6.651, -13.573], [0.071, 5.273, -13.532], [-9.681, 7.096, -13.476], [-5.727, 6.71, -13.383], [0.08, 0.13, -13.341], [-1.94, 1.291, -13.317], [-7.682, 4.106, -11.763], [-1.924, 8.111, -11.676], [-3.844, 4.025, -11.584], [-5.75, 8.182, -11.565], [-7.646, 9.564, -11.5], [-1.908, 2.712, -11.461], [-0.006, 4.11, -11.483], [1.947, 2.811, -11.462], [-3.851, 5.422, -9.665], [-7.674, 5.429, -9.723], [-1.947, 6.818, -9.674], [-5.755, 6.8, -9.636], [-11.503, 5.466, -9.574], [-9.575, 6.817, -9.601], [-0.014, 5.473, -9.582], [-1.91, 1.355, -9.556], [-3.849, 4.085, -7.713], [-5.777, 2.724, -7.73], [-5.756, 8.156, -7.706], [-7.687, 4.093, -7.751], [0.003, 4.089, -7.678], [-7.671, 9.524, -7.674], [1.94, 2.734, -7.679], [-1.92, 2.731, -7.66], [-5.763, 6.801, -5.777], [-1.926, 6.81, -5.788], [-9.606, 6.803, -5.766], [-1.92, 1.359, -5.756], [-7.688, 5.436, -5.794], [-3.845, 5.439, -5.78], [-11.531, 5.445, -5.76], [-0.001, 5.447, -5.761], [-7.693, 4.08, -3.846], [-3.846, 4.08, -3.846], [-7.693, 9.519, -3.846], [0.0, 4.08, -3.846], [-5.77, 8.159, -3.846], [-5.77, 2.72, -3.846], [-9.616, 8.159, -3.846], [-1.923, 2.72, -3.846], [-5.77, 6.8, -1.923], [-1.923, 6.8, -1.923], [-9.616, 6.8, -1.923], [-1.923, 1.36, -1.923], [-7.693, 5.44, -1.923], [-3.846, 5.44, -1.923], [-11.539, 5.44, -1.923], [0.0, 5.44, -1.923], [-7.693, 4.08, 0.0], [-3.846, 4.08, 0.0], [-7.693, 9.519, 0.0], [0.0, 4.08, 0.0], [-5.77, 8.159, 0.0], [-5.77, 2.72, 0.0], [-9.616, 8.159, 0.0], [-1.923, 2.72, 0.0], [-5.77, 6.8, 1.923], [-1.923, 6.8, 1.923], [-9.616, 6.8, 1.923], [-1.923, 1.36, 1.923], [-7.693, 5.44, 1.923], [-3.846, 5.44, 1.923], [-11.539, 5.44, 1.923], [0.0, 5.44, 1.923], [-7.693, 4.08, 3.846], [-3.846, 4.08, 3.846], [-7.693, 9.519, 3.846], [0.0, 4.08, 3.846], [-5.77, 8.159, 3.846], [-5.77, 2.72, 3.846], [-9.616, 8.159, 3.846], [-1.923, 2.72, 3.846], [-5.77, 6.799, 5.777], [-1.925, 6.801, 5.777], [-9.618, 6.797, 5.771], [-1.929, 1.356, 5.768], [-7.695, 5.441, 5.758], [-3.848, 5.436, 5.784], [-11.543, 5.438, 5.779], [-0.005, 5.438, 5.762], [-7.696, 9.529, 7.716], [-3.861, 4.081, 7.717], [-5.781, 2.71, 7.719], [-1.943, 2.715, 7.691], [-7.697, 4.081, 7.67], [-0.011, 4.062, 7.665], [-5.777, 8.158, 7.711], [-9.614, 8.156, 7.697], [-1.941, 6.79, 9.657], [-7.706, 10.891, 9.647], [-3.868, 5.429, 9.664], [-1.958, 1.338, 9.602], [-0.035, 5.422, 9.574], [-7.69, 5.444, 9.576], [-5.78, 6.816, 9.658], [-9.614, 6.801, 9.628], [-7.692, 9.574, 11.612], [-1.935, 8.128, 11.612], [-3.875, 4.065, 11.598], [-1.984, 2.659, 11.542], [-7.685, 4.044, 11.458], [-5.785, 8.196, 11.592], [-0.044, 4.002, 11.442], [-9.616, 8.185, 11.544], [-11.583, 5.405, 13.642], [-1.949, 6.771, 13.575], [-2.009, 1.273, 13.466], [-7.658, 5.539, 13.22], [-3.914, 5.471, 13.514], [-9.606, 6.803, 13.438], [-0.104, 5.318, 13.347], [-5.765, 6.9, 13.559], [-2.732, 7.261, 15.793], [-4.697, 4.025, 15.73], [-0.931, 3.437, 15.206], [0.119, 6.821, 15.24], [-8.103, 8.622, 15.48], [-5.603, 7.546, 15.828], [-10.543, 6.86, 15.626], [-7.986, 4.504, 15.67], [-1.172, 5.551, 17.628], [-0.385, 2.621, 18.179], [-10.644, 3.273, 18.214], [-3.926, 5.414, 17.992], [-6.584, 5.994, 18.722], [2.291, 5.907, 16.886], [-3.25, 2.761, 18.752], [1.614, 0.583, 18.244], [-7.816, 2.68, 18.318], [2.093, 3.729, 19.159], [-3.617, 5.474, 20.842], [-6.32, 9.029, 21.016], [-0.958, 1.762, 20.989], [-6.386, 3.381, 21.388], [2.469, 1.472, 21.729], [-0.035, 5.348, 21.425], [-6.329, 6.212, 21.542], [2.642, 4.448, 21.806], [-3.617, 2.699, 21.555], [-4.773, 4.583, 23.507], [-7.416, 8.174, 23.749], [-2.255, 0.921, 23.734], [-4.649, 7.454, 23.522], [0.457, 0.121, 24.033], [-1.967, 3.773, 23.693], [-7.4, 5.396, 24.344], [1.431, 3.598, 24.437], [-4.864, 1.826, 24.254], [-4.678, 4.666, 26.337], [-7.515, 8.136, 26.62], [-2.268, 0.828, 26.709]]}, "structure_relaxed_in_r2scan": {"lattice_angstrom": [[3.846, 5.44, 0.0], [-11.539, 5.44, 0.0], [4.886, -3.903, 45.975]], "species": ["Bi", "Bi", "Bi", "Pd", "Pd", "Pd", "Pd", "Bi", "Bi", "Bi", "Pd", "Pd", "Bi", "Bi", "Bi", "Pd", "Pd", "Si", "Si", "Si", "Si", "Si", "Si", "Si", "Si", "Si", "Si", "Si", "Si", "Si", "Si", "Si", "Si", "Si", "Si", "Si", "Si", "Si", "Si", "Si", "Si", "Si", "Si", "Si", "Si", "Si", "Si", "Si", "Si", "Si", "Si", "Si", "Si", "Si", "Si", "Si", "Si", "Si", "Si", "Si", "Si", "Si", "Si", "Si", "Si", "Si", "Si", "Si", "Si", "Si", "Si", "Si", "Si", "Si", "Si", "Si", "Si", "Si", "Si", "Si", "Si", "Si", "Si", "Si", "Si", "Si", "Si", "Si", "Si", "Si", "Si", "Si", "Si", "Si", "Si", "Si", "Si", "Si", "Si", "Si", "Si", "Si", "Si", "Si", "Si", "Si", "Si", "Si", "Si", "Si", "Si", "Si", "Si", "Si", "Si", "Si", "Si", "Si", "Si", "Si", "Si", "Si", "Si", "Si", "Si", "Si", "Si", "Si", "Si", "Si", "Si", "Si", "Si", "Si", "Si", "Si", "Si", "Pd", "Bi", "Bi", "Pd", "Bi", "Pd", "Pd", "Bi", "Bi", "Pd", "Pd", "Pd", "Bi", "Bi", "Bi", "Bi", "Bi", "Bi", "Bi", "Bi", "Bi", "Bi", "Bi", "Bi", "Pd", "Pd", "Pd", "Pd", "Pd", "Pd", "Bi", "Bi", "Bi", "Bi", "Bi", "Bi", "Bi", "Bi", "Bi"], "cartesian_positions_angstrom": [[-0.821, 0.955, -19.368], [-5.954, 8.378, -19.063], [-3.337, 4.458, -18.639], [-9.67, 5.75, -18.716], [-0.613, 3.746, -18.752], [-3.379, 7.359, -18.532], [-0.016, 1.54, -16.911], [1.127, 5.294, -16.968], [-8.878, 7.462, -16.335], [-5.28, 6.755, -16.369], [-7.545, 5.096, -16.007], [-3.882, 4.5, -15.815], [-6.011, 2.742, -15.902], [-6.922, 9.955, -15.837], [-1.697, 3.022, -15.424], [0.898, 3.486, -14.789], [-4.822, 8.693, -14.368], [-3.851, 5.309, -13.562], [-7.784, 5.559, -13.644], [-1.926, 6.679, -13.551], [0.032, 5.318, -13.485], [-9.664, 7.028, -13.406], [-5.74, 6.707, -13.361], [0.068, 0.087, -13.378], [-1.942, 1.28, -13.359], [-7.672, 4.093, -11.688], [-1.913, 8.122, -11.648], [-3.833, 4.027, -11.581], [-5.749, 8.182, -11.528], [-7.652, 9.553, -11.508], [-1.908, 2.7, -11.488], [-0.013, 4.101, -11.475], [1.945, 2.812, -11.439], [-3.84, 5.42, -9.663], [-7.673, 5.436, -9.699], [-1.941, 6.819, -9.661], [-5.746, 6.792, -9.621], [-11.508, 5.461, -9.591], [-9.58, 6.815, -9.591], [-0.018, 5.468, -9.582], [-1.913, 1.348, -9.576], [-3.842, 4.082, -7.715], [-5.773, 2.723, -7.721], [-5.756, 8.156, -7.697], [-7.684, 4.09, -7.738], [0.003, 4.085, -7.679], [-7.672, 9.525, -7.684], [1.94, 2.731, -7.674], [-1.918, 2.723, -7.676], [-5.762, 6.8, -5.771], [-1.923, 6.807, -5.783], [-9.607, 6.804, -5.763], [-1.919, 1.36, -5.762], [-7.688, 5.437, -5.789], [-3.844, 5.435, -5.78], [-11.53, 5.443, -5.764], [0.0, 5.443, -5.763], [-7.693, 4.08, -3.846], [-3.846, 4.08, -3.846], [-7.693, 9.519, -3.846], [0.0, 4.08, -3.846], [-5.77, 8.159, -3.846], [-5.77, 2.72, -3.846], [-9.616, 8.159, -3.846], [-1.923, 2.72, -3.846], [-5.77, 6.8, -1.923], [-1.923, 6.8, -1.923], [-9.616, 6.8, -1.923], [-1.923, 1.36, -1.923], [-7.693, 5.44, -1.923], [-3.846, 5.44, -1.923], [-11.539, 5.44, -1.923], [0.0, 5.44, -1.923], [-7.693, 4.08, 0.0], [-3.846, 4.08, 0.0], [-7.693, 9.519, 0.0], [0.0, 4.08, 0.0], [-5.77, 8.159, 0.0], [-5.77, 2.72, 0.0], [-9.616, 8.159, 0.0], [-1.923, 2.72, 0.0], [-5.77, 6.8, 1.923], [-1.923, 6.8, 1.923], [-9.616, 6.8, 1.923], [-1.923, 1.36, 1.923], [-7.693, 5.44, 1.923], [-3.846, 5.44, 1.923], [-11.539, 5.44, 1.923], [0.0, 5.44, 1.923], [-7.693, 4.08, 3.846], [-3.846, 4.08, 3.846], [-7.693, 9.519, 3.846], [0.0, 4.08, 3.846], [-5.77, 8.159, 3.846], [-5.77, 2.72, 3.846], [-9.616, 8.159, 3.846], [-1.923, 2.72, 3.846], [-5.78, 6.797, 5.774], [-1.939, 6.797, 5.78], [-9.63, 6.794, 5.772], [-1.938, 1.355, 5.77], [-7.704, 5.435, 5.764], [-3.862, 5.43, 5.777], [-11.554, 5.432, 5.768], [-0.018, 5.435, 5.762], [-7.714, 9.501, 7.684], [-3.874, 4.07, 7.704], [-5.795, 2.701, 7.722], [-1.954, 2.706, 7.698], [-7.71, 4.07, 7.675], [-0.028, 4.063, 7.67], [-5.785, 8.145, 7.71], [-9.641, 8.142, 7.706], [-1.964, 6.788, 9.672], [-7.74, 10.854, 9.602], [-3.877, 5.411, 9.643], [-1.969, 1.33, 9.614], [-0.05, 5.421, 9.582], [-7.717, 5.431, 9.583], [-5.792, 6.787, 9.649], [-9.655, 6.764, 9.628], [-7.758, 9.474, 11.5], [-1.978, 8.136, 11.628], [-3.894, 4.045, 11.567], [-1.987, 2.662, 11.559], [-7.731, 4.061, 11.477], [-5.81, 8.167, 11.568], [-0.06, 3.999, 11.441], [-9.679, 8.11, 11.565], [-11.612, 5.317, 13.462], [-1.992, 6.811, 13.595], [-1.987, 1.26, 13.467], [-7.723, 5.588, 13.221], [-3.935, 5.471, 13.45], [-9.724, 6.765, 13.524], [-0.122, 5.434, 13.255], [-5.796, 6.889, 13.558], [-2.598, 7.364, 15.87], [-4.548, 4.063, 15.71], [-0.941, 3.584, 15.165], [0.113, 6.803, 15.24], [-7.923, 8.748, 15.462], [-5.488, 7.609, 15.813], [-10.348, 7.377, 15.727], [-7.799, 4.503, 15.661], [-1.113, 5.596, 17.719], [-0.374, 2.694, 18.126], [-10.582, 3.391, 18.161], [-3.871, 5.464, 18.006], [-6.528, 6.088, 18.791], [2.395, 6.036, 16.687], [-3.197, 2.815, 18.812], [1.677, 0.731, 18.209], [-7.828, 2.748, 18.315], [2.148, 3.908, 19.042], [-3.664, 5.484, 20.88], [-6.313, 9.038, 21.01], [-0.932, 1.831, 21.0], [-6.33, 3.269, 21.444], [2.475, 1.456, 21.625], [0.023, 5.261, 21.569], [-6.335, 6.198, 21.613], [2.685, 4.438, 21.77], [-3.539, 2.655, 21.649], [-4.776, 4.564, 23.514], [-7.41, 8.17, 23.743], [-2.205, 0.917, 23.727], [-4.651, 7.459, 23.566], [0.514, 0.148, 24.007], [-1.997, 3.822, 23.832], [-7.422, 5.38, 24.328], [1.515, 3.562, 24.492], [-4.807, 1.791, 24.296], [-4.687, 4.596, 26.411], [-7.503, 8.126, 26.636], [-2.217, 0.87, 26.654]]}}], "notes_on_the_results": {"notes": ["the search could add or remove atoms at the chemical potentials given, as if from a reservoir, and the interface energy includes what that gained; had the two crystals been their only source, with pure elements left over, the same cells would give 0.79 J/m², or less if those elements reacted in turn"]}, "run_times": ["structure search with the learned potential PET-MAD, 5 runs (75 to 204 atoms): 351 to 913 s each on 16 vCPUs (AMD EPYC).", "r²SCAN relaxation in our DFT code, 2 runs (75 to 176 atoms): 62 to 270 s each on 16 vCPUs (AMD EPYC).", "r²SCAN single point in our DFT code (75 atoms): 200 s on 16 vCPUs (Intel Xeon).", "r²SCAN single point in our DFT code (176 atoms): 293 s on 16 vCPUs (Intel Xeon)."]}